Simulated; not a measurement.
{"formula": "HoAu3", "space_group": "Pmmn", "property": "Mössbauer parameters", "of": {"nucleus": "197Au"}, "method": {"name": "r²SCAN", "program": "our DFT code", "known_error": "Those of linear gold(I) were 11 to 38% too small, and those of square-planar gold(III) up to 1.9 mm/s off, most of all where the measured one is near zero."}, "notes": ["Spin–orbit coupling is left out, which can move the gradients at and beside Au. In our tests it moved some heavy elements' by next to nothing, and Bi's in Bi₂Se₃ by over half.", "The line was fitted to shifts from −1.47 to +2.45 mm/s, so one outside that range may be further off.", "The remaining notes are on the crystal's structure and ground state.", "Ho is calculated as trivalent, with its 4f electrons held in the core, so their moment and levels are left out. Its PAW file is pslibrary's, regenerated with an added f projector that was set by agreement with VASP.", "The ground state's values with spin–orbit coupling are our DFT code's without it, plus the changes that VASP finds in r²SCAN, since our DFT code can't add it with our PAW files that hold 4f electrons in the core."], "caution": "Some of these results are doubtful; see the notes after them.", "structure": {"origin_choice": 2, "cell": {"a": 4.994, "b": 6.124, "c": 5.097}, "sites": [["Ho", "2a", 0.25, 0.25, 0.1559], ["Au", "2b", 0.25, 0.75, 0.1655], ["Au", "4e", 0.25, -0.0066, 0.6613]], "relaxed_in": "r²SCAN", "starting_structure": "a measured one from the Crystallography Open Database"}, "values": {"sites": {"Au1": {"isomer_shift_mm_per_s": null, "quadrupole_splitting_mm_per_s": -1.34, "Vzz_1e21_V_per_m2": -12.1, "asymmetry": 0.52, "Vzz_axis": "along c"}, "Au2": {"isomer_shift_mm_per_s": null, "quadrupole_splitting_mm_per_s": 0.27, "Vzz_1e21_V_per_m2": 2.47, "asymmetry": 0.38, "Vzz_axis": "at 46° to its shortest bond (to Au)"}}}, "ground_state": {"method": "r²SCAN", "program": "our DFT code", "energy_above_hull_meV_per_atom": 0, "magnetic_order_without_4f_moments": "none"}, "notes_on_the_results": {"notes": ["The parameters are for atoms at rest. Velocities are for the γ ray of 77.3 keV. The splitting has the sign of eQVzz, for the ground level's tabulated quadrupole moment Q of +547 mb (Stone, IAEA, INDC(NDS)-0833, 2021). A site's number counts its element's sites in the structure's order.", "At Au1 the isomer shift comes out as +3.31 mm/s.", "At Au2 the isomer shift comes out as +3.64 mm/s.", "At Au2, a coarser mesh of k-points changes the quadrupole splitting by 0.02 mm/s.", "By Löwdin's projections in our DFT code, Au1's d orbitals hold 9.67 electrons, and dxy + dx²−y² − (dxz + dyz)/2 − dz² is −0.01, with z along the axis of Vzz; Au2's d orbitals hold 9.66 electrons, and dxy + dx²−y² − (dxz + dyz)/2 − dz² is −0.02, with z along the axis of Vzz. These counts move charge from anions to cations, so they compare only between sites with like neighbours, and to about 0.03 electron. A positive imbalance makes Vzz more positive, but uneven p orbitals, which aren't counted, often outweigh it.", "The isomer shift is against a source in Pt, from the density at the nucleus by a straight line that is fitted to the measured shifts of 12 sites. It misses those by nearly a fifth of their range, so the shift isn't given as a value. Any hyperfine field from the 4f moments of Ho is left out.", "The remaining notes are on the crystal's structure and ground state.", "Learned potentials relaxed some other structures of this formula and put them higher, and DFT didn't calculate them, so one may still be lower."]}, "run_times": {"this_property": ["Our DFT code, r²SCAN single point with electric field gradients (8 atoms, 2,574 k-points): 90 s on 4 vCPUs (Intel Xeon).", "Our DFT code, r²SCAN single point with electric field gradients on a coarser k-mesh as a check (8 atoms, 1,134 k-points): 43 s on 4 vCPUs (Intel Xeon).", "Our DFT code, r²SCAN single point (8 atoms, 588 k-points): 32 s on 4 vCPUs (AMD EPYC).", "Together these used 11 vCPU-minutes."]}}